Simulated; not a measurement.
{"formula": "Ca2LaAu", "space_group": "Cmcm", "property": "magnetic ordering temperature, exchange couplings and magnons", "method": {"name": "r²SCAN linear response, with a classical Monte Carlo", "program": "The DFT code and UppASD 6.0.2"}, "notes": ["The spins are turned slightly, with all the electrons free to relax, and the energy is mapped on E = −Σ J e·e over pairs of unit vectors, so a positive J favours parallel spins.", "The response is on a k-mesh of 540 points, with 92 empty bands and a smearing of 0.1 eV.", "The model leaves out anisotropy, which can hold a collinear order against a small gain.", "The Curie–Weiss temperature is much rougher than an ordering temperature, and can have the wrong sign where couplings compete.", "A coupling's neighbours are the number of such pairs that an atom of its first site has, on average.", "The values leave out spin–orbit coupling.", "The remaining notes are on the crystal's structure and ground state.", "r²SCAN can give a metal moments that are too large, or that the real one lacks, and can choose the wrong order."], "caution": "Some of these results are doubtful; see the notes after them.", "structure": {"cell": {"a": 3.962, "b": 13.231, "c": 10.178}, "sites": [["Ca", "8f", 0, 0.1436, 0.0693], ["La", "4c", 0, 0.4297, 0.25], ["Au", "4c", 0, 0.7561, 0.25]], "relaxed_in": "r²SCAN", "starting_structure": "a calculated one from the Alexandria database"}, "values": {"curie_temperature_K": null, "mean_field_temperature_K": 9.8, "curie_weiss_temperature_K": 9.7, "model_keeps_the_order": false, "magnon_bandwidth_meV": null, "mean_spins_with_what_they_induce_μB": {"La": 0.22}, "chief_couplings": [{"pair": "La–La", "distance_Å": 3.96, "neighbours": 2, "J_meV": 0.97}, {"pair": "La–La", "distance_Å": 5.42, "neighbours": 2, "J_meV": -0.13}, {"pair": "La–La", "distance_Å": 6.71, "neighbours": 4, "J_meV": 0.09}, {"pair": "La–La", "distance_Å": 6.91, "neighbours": 4, "J_meV": 0.13}, {"pair": "La–La", "distance_Å": 7.24, "neighbours": 4, "J_meV": 0.1}, {"pair": "La–La", "distance_Å": 8.89, "neighbours": 4, "J_meV": -0.06}, {"pair": "La–La", "distance_Å": 11.91, "neighbours": 4, "J_meV": 0.18}]}, "ground_state": {"method": "r²SCAN", "program": "dft", "energy_above_hull_meV_per_atom": 55, "magnetic_order": "ferromagnetic", "kind_of_order_is_decided_in_this_method": false}, "notes_on_the_results": {"notes": ["No d or f shell in it has a moment of over 0.25 μB, so the model takes the atoms with the largest moments for its spins. Such moments needn't act as rigid spins, so its temperatures may be far off.", "In this calculation it is a metal.", "All of one atom's couplings add up to: La +2.51 meV. The model fades them out between 7 and 14 Å, and each sum is of the faded ones, though the chief couplings are given whole.", "Cooled in UppASD, the model ends in a spiral with a period of about 36 Å, 0.01 meV per spin below this order. That gain is 0.9% of the cooled state's energy. In that state the La–La pairs at 6.71 Å that are parallel in this order have a mean cosine of +0.62, and the La–La pairs at 7.24 Å that are parallel in this order have a mean cosine of +0.62.", "In a classical Monte Carlo (UppASD) the cooled state orders at 4.8 K, against 9.8 K in mean field. Since that state isn't the collinear order that was calculated, only the mean-field figure, which is nearly the same for both, is given as a value. Moments this small change their size as they turn, which the model leaves out, so the temperatures may be wrong by a factor of two or more.", "The remaining notes are on the crystal's structure and ground state.", "The magnetic order is undecided, since a rougher run with opposed spins, which are slight within the atomic spheres, ended near or below parallel spins and wasn't followed up."]}, "run_times": {"this_property": ["r²SCAN single point (8 atoms, 81 k-points, spin-polarised, light settings): 28 s on 4 vCPUs (Intel Xeon).", "r²SCAN single point with exchange couplings (8 atoms, 540 k-points, spin-polarised): 46 min on 16 vCPUs (Intel Xeon).", "UppASD, classical Heisenberg Monte Carlo temperature scan with the model's ground state (2 spins and 94 couplings per cell, supercells of some thousands of spins): 53 s on 16 vCPUs (AMD EPYC).", "Together these used 12 vCPU-hours."]}}